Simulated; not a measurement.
{"formula": "MnPdAu2", "space_group": "I-4m2", "property": "orbital make-up of the electronic states", "method": {"name": "r²SCAN, with Löwdin's projections of the states", "program": "our DFT code", "known_error": "In our tests on 61 crystals, our DFT code and VASP agreed within 0.05 eV on a centre and 1 point on a share nine times in ten, but another choice of orbitals often changes a share by 10 to 60% of itself, and typically moves a centre by 0.1 eV, or by 0.3 for an early metal's d and 0.7 for a metal's p."}, "notes": ["Our DFT code projects the states on free atoms' orbitals, made orthogonal by Löwdin's method, and our own script averages over energy, so counts and shares are approximate.", "A shell's centre is the mean energy of the middle 80% of its filled states, over all its element's atoms, and its marks are the means around their 10% and 90% points. Its count includes its share of the bonds, so a formally empty shell has one too.", "Energies are from the Fermi level, and states are counted down to −12 eV. A shell may have gaps between its marks, so its centre is a mean and needn't be a level. Weight in a distant band can pull a mark far out, and the centre too.", "Densities of states are of both spins, and are converged to about 5%, except beside narrow peaks and in dips. Those at the Fermi level are averaged over about 0.1 eV, so beside a steep edge they take in its tail.", "These states are calculated without spin–orbit coupling, which would split Au 5d.", "The remaining notes are on the crystal's structure and ground state.", "r²SCAN can give a metal moments that are too large, or that the real one lacks, and can choose the wrong order."], "caution": "Some of these results are doubtful; see the notes after them.", "structure": {"cell": {"a": 4.01, "c": 8.043}, "sites": [["Mn", "2a", 0, 0, 0], ["Pd", "2c", 0, 0.5, 0.25], ["Au", "2b", 0, 0, 0.5], ["Au", "2d", 0, 0.5, 0.75]], "relaxed_in": "r²SCAN", "starting_structure": "a calculated one from the Open Quantum Materials Database"}, "values": {"filled_shells": {"Mn 3d": {"electrons_per_atom": 5.4, "centre_eV": -3.35, "lower_mark_eV": -5.4, "upper_mark_eV": -1.7}, "Pd 4d": {"electrons_per_atom": 9.5, "centre_eV": -2.69, "lower_mark_eV": -5.3, "upper_mark_eV": -1.4}, "Au 5d": {"electrons_per_atom": 9.7, "centre_eV": -4.73, "lower_mark_eV": -6.3, "upper_mark_eV": -2.4}}, "states_at_the_fermi_level_per_eV_per_atom": 0.27, "mean_states_per_eV_per_atom_in_ranges_from_the_fermi_level": {"−1.5 to 0 eV": 0.49, "−0.3 to 0 eV": 0.28, "0 to 0.3 eV": 0.28, "0 to 1.5 eV": 0.39}, "shares_at_the_fermi_level_percent": {"Mn 3d": 21, "Pd 4d": 13, "Au 5d": 10, "the rest": 57}, "states_at_the_fermi_level_per_eV_per_atom_of_its_element": {"Mn 3d": 0.23, "Pd 4d": 0.14, "Au 5d": 0.054}}, "ground_state": {"method": "r²SCAN", "program": "our DFT code", "energy_above_hull_meV_per_atom": 0, "magnetic_order": "ferromagnetic", "kind_of_order_is_decided_in_this_method": false}, "notes_on_the_results": {"notes": ["Within 1.5 eV of the Fermi level the density of states, per eV and atom and averaged over about 0.1 eV, is highest (1.57) at the lower end of that range. Within 1.5 eV of the Fermi level it is lowest (0.27) at the Fermi level.", "The rest of the states lies in shells that aren't named, such as most elements' outer s, or in no orbital, as between the atoms. At the Fermi level it is so large that the named shells are a poor description. Most metals' empty p shells aren't projected on, so their neighbours' counts and shares take in part of that weight.", "The remaining notes are on the crystal's structure and ground state.", "The magnetic order is undecided, since the lowest states are too close to rank with confidence."]}, "run_times": {"this_property": ["Our DFT code, r²SCAN single point with density of states (4 atoms, 10×10×10 k-mesh, 18×18×18 k-mesh for the density of states, spin-polarised): 36 s on 16 vCPUs (AMD EPYC)."]}}